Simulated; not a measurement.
{"formula": "Ti6As2O", "space_group": "C2/m", "property": "electric field gradients and quadrupole couplings", "method": {"name": "r²SCAN", "program": "dft", "known_error": "In our tests on 74 crystals, 83 quadrupole couplings of various elements lay typically 10% from the measured ones, and within 25% four times in five, though small ones can be far off."}, "notes": ["The gradients are for atoms at rest. Vzz is the tensor's principal value of largest size. A coupling is the size of eQVzz/h, for the isotope's tabulated quadrupole moment Q (Stone, IAEA, INDC(NDS)-0833, 2021). A site's number counts its element's sites in the structure's order."], "caution": "Some of these results are doubtful; see the notes after them.", "values": {"sites": {"Ti1": {"Vzz_1e21_V_per_m2": 4.14, "asymmetry": 0.57, "isotope": "49Ti", "quadrupole_coupling_size_MHz": 24.7, "highest_NQR_line_MHz": 5.12}, "Ti2": {"Vzz_1e21_V_per_m2": -1.08, "asymmetry": 0.85, "isotope": "49Ti", "quadrupole_coupling_size_MHz": 6.42, "highest_NQR_line_MHz": 1.27}, "Ti3": {"Vzz_1e21_V_per_m2": -3.28, "asymmetry": 0.17, "isotope": "49Ti", "quadrupole_coupling_size_MHz": 19.6, "highest_NQR_line_MHz": 4.18}, "As": {"Vzz_1e21_V_per_m2": 4.56, "asymmetry": 0.14, "Vzz_axis": "at 58° to its shortest bond (to Ti)", "isotope": "75As", "quadrupole_coupling_size_MHz": 34.3, "highest_NQR_line_MHz": 17.2}, "O": {"Vzz_1e21_V_per_m2": 2.41, "asymmetry": 0.48, "isotope": "17O", "quadrupole_coupling_size_MHz": 1.49, "highest_NQR_line_MHz": 0.43}}}, "structure": {"cell": {"a": 9.959, "b": 3.349, "c": 7.869, "beta": 91.2}, "sites": [["Ti", "4i", 0.0503, 0, 0.7407], ["Ti", "4i", 0.3642, 0, 0.5523], ["Ti", "4i", 0.3685, 0, 0.9584], ["As", "4i", 0.2462, 0, 0.2505], ["O", "2a", 0, 0, 0]], "relaxed_in": "r²SCAN", "starting_structure": "a calculated one, made by putting other elements into a structure from the Materials Project or the Crystallography Open Database and relaxing it with the learned potential PET-OMat"}, "ground_state": {"method": "r²SCAN", "program": "dft", "energy_above_hull_meV_per_atom": 42, "magnetic_order": "none"}, "notes_on_the_results": {"notes": ["By Löwdin's projections, As's p orbital along the axis of Vzz holds 1.31 electrons, and the two across it 1.33 each on average. These counts move charge from anions to cations, so they compare only between sites with like neighbours, and to about 0.03 electron. In our tests an imbalance of under 0.2 electron followed the gradient poorly.", "At Ti1, Ti2, Ti3 and O, a coarser mesh of k-points may change the gradient by up to a quarter, or by 0.04 × 10²¹ V/m² where it is small.", "Where the asymmetry is near 1, Vzz's sign and axis say little."]}, "run_times": {"this_property": ["r²SCAN single point with electric field gradients, 2 runs (9 atoms): 20 s (1,470 k-points) and 47 s (3,024 k-points) on 16 vCPUs (AMD EPYC).", "r²SCAN single point (9 atoms, 750 k-points): 14 s on 16 vCPUs (AMD EPYC).", "Together these used 22 vCPU-minutes."]}}